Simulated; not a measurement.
{"formula": "Sr2Pd3Zn2", "space_group": "C2/m", "property": "Bader charges", "method": {"name": "r²SCAN, with Bader's analysis of the density", "program": "our DFT code", "known_error": "In our tests on over 100 crystals, our DFT code's and VASP's mean charges of an element differed by 0.01 e in the median, and by about 0.3 e at most, in perchlorates, where our DFT code's match a calculation with all the electrons."}, "notes": ["Sites are numbered by element in the order of the structure's list, and are given only where an element's atoms differ by 0.05 e or more.", "A Bader charge is not an oxidation state: in a salt it's usually smaller, and in an alloy it also counts how the atoms share the space.", "Our own script averages the atoms' charges, and gives any maximum of the density on a bond between two like atoms of a non-metal or metalloid to those atoms.", "Electrons between the atoms, as in an electride, count as an atom's unless the density has a maximum there."], "structure": {"cell": {"a": 11.117, "b": 4.183, "c": 7.224, "beta": 116.76}, "sites": [["Sr", "4i", 0.3605, 0, 0.2498], ["Pd", "2a", 0, 0, 0], ["Pd", "4i", 0.1472, 0, 0.4339], ["Zn", "4i", 0.3734, 0, 0.7844]], "relaxed_in": "r²SCAN", "starting_structure": "a calculated one from the Alexandria database"}, "values": {"mean_charges_e": {"Sr": 1.32, "Pd": -0.87, "Zn": -0.02}, "charges_of_unlike_sites_e": {"Pd1": -0.93, "Pd2": -0.84}, "mean_basin_volumes_Å3": {"Sr": 20.1, "Pd": 24.9, "Zn": 17.6}}, "ground_state": {"method": "r²SCAN", "program": "our DFT code", "energy_above_hull_meV_per_atom": 90, "magnetic_order": "none"}, "run_times": {"this_property": ["Our DFT code, r²SCAN single point with Bader charges (7 atoms, 672 k-points): 12 s on 16 vCPUs (AMD EPYC)."]}}